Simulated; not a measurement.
{"formula": "Bi3InMo2O12", "space_group": "C2/c", "property": "point defect", "of": {"defect": "V on In's site"}, "method": {"name": "DD-RSH-CAM supercell at one k-point, with the atoms held where r²SCAN left them after a search in PBEsol, and corrected for its size", "program": "Our DFT code for the hybrid's energies, with VASP 6.6.1 for the search and the defect's orbitals, our DFT code for the band gap and the permittivities, and pydefect 0.10.1 for the correction", "known_error": "Only four levels of V to Ni in semiconductors were checked, which were 0.5 eV from measured ones on average and up to 1.2. Those checks against measurement, and any on this hybrid's levels in the notes, took its energies from VASP, and weren't repeated with our DFT code's, which are used here."}, "notes": ["Charges from +2 to −2 were calculated, in a supercell of 72 atoms whose images lie 10.6 Å apart. There, at one mean-value k-point, away from Γ, VASP relaxed 27 defect structures with PBEsol, and then, with r²SCAN, the best at each charge that the defect held. A relaxation stops, often at its first step in the second functional, once it is predicted to gain under 4 meV more in the first or 8 meV in the second, and that gain is counted. One that runs out of steps may have up to 50 meV left. The size correction (after Kumagai and Oba) uses a static permittivity of 21 to 27 by axis.", "Where V has a partly filled d or f shell, its levels are less sure, since its structures and spins come from semilocal functionals, and a hybrid too can misplace such a shell.", "Only the nearest neighbours are listed, so longer bonds may be left out.", "The remaining notes are on the crystal's structure and ground state.", "With spin–orbit coupling a gap in r²SCAN is usually too narrow, so it needn't be nearer the real one than the gap without."], "caution": "Some of these results are doubtful; see the notes after them.", "structure": {"cell": {"a": 17.058, "b": 11.62, "c": 5.37, "beta": 104.87}, "sites": [["Bi", "4e", 0, 0.1601, 0.25], ["Bi", "8f", 0.1563, 0.3822, 0.4352], ["In", "4e", 0, 0.5937, 0.25], ["Mo", "8f", 0.1683, 0.1276, 0.9274], ["O", "8f", 0.0516, 0.2921, 0.5255], ["O", "8f", 0.0854, 0.477, 0.0869], ["O", "8f", 0.0957, 0.0428, 0.7197], ["O", "8f", 0.1159, 0.2146, 0.118], ["O", "8f", 0.2163, 0.2126, 0.7381], ["O", "8f", 0.2466, 0.045, 0.1326]], "relaxed_in": "r²SCAN", "starting_structure": "a guess, made by putting other elements into another crystal's structure, and relaxing or resizing it with learned potentials"}, "values": {"host_band_gap_eV": 4.71, "stable_charges": [2, 1, 0], "transition_levels": [{"charges": "+2/+1", "above_valence_band_eV": 1.44, "below_conduction_band_eV": 3.28}, {"charges": "+1/0", "above_valence_band_eV": 1.66, "below_conduction_band_eV": 3.06}]}, "ground_state": {"method": "r²SCAN", "program": "our DFT code", "energy_above_hull_meV_per_atom": 0, "magnetic_order": "none"}, "notes_on_the_results": {"notes": ["VASP then ran DD-RSH-CAM on three of the defect's structures and on the perfect cell, with the atoms held. Those are the states that were stable in r²SCAN or might become so, with any other spin that lay lowest in PBEsol but that neither of the two could hold, and the hybrid hasn't tested any other charge. The valence-band top is the perfect cell's highest level, moved by r²SCAN's step from its k-point to the true top, and the gap of 4.7 eV is DD-RSH-CAM's by our DFT code. These values leave out spin–orbit coupling, which narrows the ground state's gap by 0.15 eV. DD-RSH-CAM's share of exact exchange falls from 100% at short range to 20% at long range, which is the inverse of the crystal's electronic permittivity, and is half way between at 0.4 Å. Where a band edge is made of d levels whose shell isn't full, DD-RSH-CAM's gap can be far too wide: by 1 to 3 eV in the monoxides from MnO to NiO (Liu et al., 2020, J. Phys.: Condens. Matter 32, 015502). In our tests it is 0.7 eV too wide in TiO₂, whose shell is empty, and in LiCoO₂, whose cobalt has no moment, it is 6.5 eV where HSE06 gives 4.2. Our DFT code then ran each of VASP's DD-RSH-CAM supercells again, with its own PAW files, starting from VASP's spins, and sought no other spin. The hybrid's energies and forces, the potentials for its size corrections and the perfect cell's levels are all our DFT code's. VASP's runs give only the shapes and heights of the defect's orbitals, which decide whether a state counts, and the atoms' shares of the spin.", "As the Fermi level rises through the gap, the defect's charge goes from +2 to +1, then 0. (+2/+1) lies 1.44 eV above the valence-band top and 3.28 eV below the conduction-band bottom. (+1/0) lies 1.66 eV above the valence-band top and 3.06 eV below the conduction-band bottom. No negative state was found to be stable in the gap.", "Counting from the valence-band top, the study from r²SCAN's energies, in HSE06's gap of 4.0 eV, has (+2/+1) at 2.09 eV; (+1/0) at 2.34 eV. That puts (+2/+1) 1.87 eV and (+1/0) 1.62 eV below HSE06's conduction-band bottom.", "At a charge of +2, it has 5 O at 1.72 to 2.21 Å, where In had 6 O at 2.13 to 2.32 Å (of which 1 O is now 2.91 Å away). At a charge of +1, with one unpaired electron and 86% of the atoms' spin on one V, it has 6 O at 1.89 to 2.24 Å, where In had 6 O at 2.13 to 2.32 Å. At a charge of 0, with two unpaired electrons and 97% of the atoms' spin on one V, it has 6 O at 2.01 to 2.22 Å, where In had 6 O at 2.13 to 2.32 Å.", "At a charge of +2, DD-RSH-CAM leaves a force of 2.1 eV/Å, net of any in the perfect cell, on an atom, so that state might gain up to some tenths of an eV by relaxing.", "The charge +1 is stable by only 0.11 eV, which is within this method's error, so it may not be stable at all.", "The remaining notes are on the crystal's structure and ground state.", "The ground state's band edges weren't searched for again with spin–orbit coupling, so its gap with that may be too wide.", "Without spin–orbit coupling, a wide gap in r²SCAN of an oxide of Bi is typically within about 10% of the measured edge of absorption."]}, "run_times": {"this_property": ["Our DFT code, r²SCAN DFPT permittivity and Born charges with their ground state (36 atoms, 24 k-points, further k-points of its own for the field's response): 33 s on 16 vCPUs (AMD EPYC).", "Our DFT code, RPA@r²SCAN dielectric matrix at one q-point with its ground state (36 atoms, 2 k-points, 2,146 empty bands, 100 eV screening cutoff): 75 s on 16 vCPUs (AMD EPYC).", "Our DFT code, DD-RSH-CAM single point (36 atoms, 12 k-points): 90 s on 16 vCPUs (AMD EPYC).", "Our DFT code, DD-RSH-CAM's screened stand-in single point with band energies (36 atoms, 12 k-points, bands at 4 k-points): 2.8 min on 16 vCPUs (AMD EPYC).", "Our DFT code, r²SCAN single point (36 atoms, 24 k-points): 15 s on 4 vCPUs (AMD EPYC).", "Our DFT code, r²SCAN single point (36 atoms, 105 k-points): 13 s on 16 vCPUs (AMD EPYC).", "Our DFT code, HSE06 single point with band energies (36 atoms, 12 k-points, bands at 4 k-points): 4.5 min on 16 vCPUs (Intel Xeon).", "Our DFT code, r²SCAN single point with band energies (36 atoms, 45 k-points, bands at 4 k-points): 21 s on 16 vCPUs (Intel Xeon).", "Our DFT code, r²SCAN DFPT Γ-point phonons, permittivity and Born charges with their ground state (36 atoms, 24 k-points, further k-points of its own for the field's response): 4.0 min on 16 vCPUs (Intel Xeon).", "pydefect, finite-size charge corrections, 26 runs: 2 to 4 s each on 4 vCPUs, summing to 62 s.", "Our DFT code, DD-RSH-CAM single point of a supercell, 4 runs (72 atoms, 1 k-point): from 3.8 min to 50 min (spin-polarised) on 4 vCPUs (Intel Xeon), summing to 91 min.", "Its runs, timed or not, include those on the perfect crystal, and the semilocal search for the defect's structures."]}}